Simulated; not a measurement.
{"property": "migration barrier, by several methods", "host": "Si3N4", "host_structure": "β-phase", "defect": "interstitial Fe", "charge": 0, "unpaired_electrons": 2, "definition": "The highest point of the lowest path that was found on which the guest can travel without end in at least one direction, counted from the defect's lowest form (a form is a relaxed local minimum), at a fixed charge and spin. As for diffusion in equilibrium, the path needn't pass through that form, though a guest that starts there has to get out of it first. The guest may take a host atom's site while that atom stays beside it (within 3.3 Å for the lowest form, unless the path has a lower one, and about 4.3 Å on the way, or 0.3 Å more in the larger cell). It leaves out the energy to form the defect, and any trapping at others. That path is r²SCAN's, for travel along [0 0 1]. A rough first look in r²SCAN tried the charges +3, +2, +1 and 0. This one was taken as the lowest of those over part of the gap. It needn't be the stable one at a given Fermi level.", "in_every_method": "The structures are r²SCAN's, in fixed supercells on the host's r²SCAN lattice, and the other methods' values are at those. A method shares the doubts of those that it builds on. There is no zero-point, thermal or spin–orbit term, and the two functionals have no added dispersion term. The number of unpaired electrons is held.", "check_against_measurements": "Only the two functionals were set against measurements of anything like this defect. The search can miss a lower form or path, which no later method would mend, and a measured barrier can include trapping or be along a harder direction.", "methods": [{"method": "r²SCAN", "program": "dft", "how": "Plane-wave PAW DFT, on the host's r²SCAN lattice, with the supercell fixed and all atoms free. Forms were relaxed from many starts and joined by climbing-image elastic bands, in r²SCAN at 420 eV, in 126 sites with one mean-value k-point. The search then went on from its low forms and hops in 280 sites with the Γ point. In all it took 101 relaxations and 47 bands in r²SCAN. r²SCAN's barrier is from single points on the deciding structures, at 520 eV with one mean-value k-point. Those runs were made earlier, and aren't among the times below.", "known_error": "It missed 10 loosely measured barriers of interstitials, most in nitrides, by 0.43 eV on average (at worst 1.15 too low).", "barrier_eV": 0.37}, {"method": "HSE06", "program": "dft", "how": "r²SCAN's value, plus the change from r²SCAN to HSE06 in self-consistent single points, in 126 sites at 520 eV with one mean-value k-point.", "known_error": "With its own structures it did about as well as r²SCAN on those.", "barrier_eV": 0.4}, {"method": "RPA+ on r²SCAN's orbitals", "program": "dft", "how": "r²SCAN's value, plus the change from r²SCAN to exact exchange with random-phase correlation and a local short-range correction, evaluated once on r²SCAN's orbitals. That is for the whole cell of 126 sites at 500 eV, without the cores' correlation, at the one k-point (½, ½, 0).", "known_error": "It wasn't checked on this sort of defect, and was no nearer than r²SCAN to other guests' measured barriers. Another k-point moved its change by up to 0.24 eV in a test with a small gap, and by 0.03 or less in four others.", "barrier_eV": 0.47, "each_run_with_its_scf": ["36.6 minutes on 32 vCPUs, with 32 GiB", "36.7 minutes on 32 vCPUs, with 32 GiB"]}, {"method": "RPA+ on HSE06's orbitals", "program": "dft", "how": "HSE06's value, plus the change from HSE06 to exact exchange with random-phase correlation and a local short-range correction, evaluated once on HSE06's orbitals. That is for the whole cell of 126 sites at 500 eV, without the cores' correlation, at the one k-point (½, ½, 0).", "known_error": "It wasn't checked on this sort of defect, and was no nearer than r²SCAN to other guests' measured barriers. Other k-points moved its change by up to 0.05 eV in five hops in Si and Ge.", "barrier_eV": 0.47, "each_run_with_its_scf": ["53.3 minutes on 32 vCPUs, with 43 GiB", "42.8 minutes on 32 vCPUs, with 43 GiB"]}, {"method": "CCSD(T) embedded in RPA+", "program": "dft", "how": "The value in RPA+ on HSE06's orbitals, plus the change when coupled cluster with singles, doubles and perturbative triples replaces it for a region around the defect, in the same cell and at the same k-point. It keeps about 8 to 11 virtual natural orbitals for each occupied one, with an MP2 correction for more. The rest of the crystal stays in RPA+.", "known_error": "It wasn't checked on this sort of defect, and was no nearer than r²SCAN to other guests' measured barriers. A larger region or more virtual orbitals moved it by up to 0.03 eV in five simple closed-shell hops.", "why_null": "It wasn't run, since a region of whole shells, with all the nearest neighbours of the atoms that change, would have over about 33 occupied orbitals, the limit that was set for these machines' memory.", "barrier_eV": null}], "structures": {"about": "r²SCAN's places in the smaller cell, in Å, of the atoms near the change, at the minimum and then at the saddle, where like atoms are paired by nearness. The saddle needn't lie beside the minimum, so the arrows needn't show a single hop, and an atom's periodic image may be nearer to the guest than the place that is shown.", "unit_cell_ang": [[7.605, 0.0, 0.0], [-3.803, 6.587, 0.0], [0.0, 0.0, 2.906]], "supercell_ang": [[0.0, 0.0, 8.717], [0.0, 13.173, 0.0], [-11.408, -6.587, 0.0]], "atoms": ["Fe 0.00 0.00 0.00 → -0.23 0.46 -0.72", "N -2.35 0.20 -0.72 → -2.36 0.19 -0.72", "N 1.36 1.92 -0.72 → 1.38 1.94 -0.72", "Si -0.22 2.65 -0.73 → -0.24 2.68 -0.72", "N -1.00 2.14 0.74 → -1.05 2.23 0.77", "N -1.05 2.21 -2.19 → -1.05 2.23 -2.21", "N 0.99 -2.15 -0.72 → 0.99 -2.14 -0.72", "N 2.35 -0.22 0.74 → 2.42 -0.21 0.75", "N -1.36 -1.94 0.74 → -1.40 -2.02 0.75", "Si -2.42 1.13 0.75 → -2.42 1.15 0.76", "Si -2.42 1.15 -2.18 → -2.42 1.15 -2.19", "Si 2.19 1.51 0.75 → 2.21 1.51 0.75", "Si 2.41 -1.15 -0.73 → 2.42 -1.15 -0.72", "Si -2.20 -1.53 -0.73 → -2.21 -1.55 -0.72", "Si 0.22 -2.67 0.75 → 0.20 -2.68 0.74", "Si 2.21 1.50 -2.18 → 2.21 1.51 -2.18", "N 2.44 -0.21 -2.19 → 2.42 -0.21 -2.18", "N -1.40 -2.02 -2.19 → -1.40 -2.02 -2.18", "N 1.40 2.01 2.21 → 1.37 1.97 2.19", "N -2.44 0.20 2.21 → -2.40 0.19 2.20"]}, "run_times": ["r²SCAN single point, in the DFT code, 2 runs (127 atoms): 20 to 22 s each on 16 vCPUs (AMD EPYC).", "HSE06 single point, in the DFT code, 2 runs (127 atoms): 150 to 153 s each on 16 vCPUs (AMD EPYC).", "RPA+ single point on r²SCAN's orbitals, in the DFT code, 2 runs (127 atoms): 2,198 to 2,205 s each on 32 vCPUs (AMD EPYC).", "RPA+ single point on HSE06's orbitals, in the DFT code, 2 runs (127 atoms): 2,568 to 3,200 s each on 32 vCPUs (AMD EPYC)."]}